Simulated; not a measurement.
{"formula": "Ge4Se3S", "space_group": "P-1", "property": "point defect", "of": {"defect": "Zr on Ge's site", "site": ["Ge", "2i", 0.2415, 0.6162, 0.6207]}, "method": {"name": "DD-RSH-CAM supercell at one k-point, with the atoms relaxed from where r²SCAN+rVV10 left them after a search in PBEsol, and corrected for its size, with r²SCAN+rVV10's changes of energy in a larger supercell of 144 atoms", "program": "VASP 6.6.1, with our DFT code for the band gap and the permittivities, and pydefect 0.10.1 for the correction", "known_error": "Only four levels of V to Ni in semiconductors were checked, which were 0.5 eV from measured ones on average and up to 1.2; those tests had no larger supercell, no relaxation in the hybrid and no 4d or 5d guest. This method failed a later check on impurities of many sorts, though it would have passed without the cases in Ge. It missed 6 of 24 measured levels, and we allowed at most a fifth. With each missed one put at a band edge, it was off by 19% of the gap on average, and a guess of mid-gap by 28%. That leaves out 82 more, which it hadn't settled or hadn't been run for. Of the 17 in hosts other than Ge it missed 3, and was off by 14%, against that guess's 25%."}, "notes": ["Each charge's spin was chosen at a k-point that splits degenerate levels, and in PBEsol unless another came close there, so a higher one may be the true one. Only the nearest neighbours are listed, so longer bonds may be left out. An element's sites are numbered in the order in which the structure lists them.", "The remaining notes are on the crystal's structure and ground state.", "The gap in r²SCAN+rVV10 is typically 20 to 30% too narrow, by our tests."], "caution": "Some of these results are doubtful; see the notes after them.", "structure": {"cell": {"a": 5.877, "b": 5.877, "c": 11.481, "alpha": 101.78, "beta": 102.24, "gamma": 100.62}, "sites": [["Ge", "2i", 0.1279, 0.2457, 0.1247], ["Ge", "2i", 0.2415, 0.6162, 0.6207], ["Ge", "2i", 0.244, 0.8698, 0.3799], ["Ge", "2i", 0.3624, 0.255, 0.8678], ["Se", "2i", 0.2074, 0.6968, 0.1511], ["Se", "2i", 0.2975, 0.8065, 0.8499], ["Se", "2i", 0.3034, 0.2988, 0.3547], ["S", "2i", 0.1889, 0.2113, 0.6501]], "relaxed_in": "r²SCAN+rVV10", "starting_structure": "an ordered model of a disordered alloy, made by putting other elements into a structure from the Materials Project or the Crystallography Open Database and relaxing it with the learned potential PET-OMat"}, "values": {"host_band_gap_eV": 1.45, "stable_charges": [2, 1, 0], "further_charges_may_be_stable": true, "transition_levels": [{"charges": "+2/+1", "above_valence_band_eV": 0.58, "below_conduction_band_eV": 0.87}, {"charges": "+1/0", "above_valence_band_eV": null, "below_conduction_band_eV": null}], "capture_of_a_carrier": {"charge_before": 2, "captures": "electron", "zero_phonon_line_eV": 0.87, "relaxation_energy_eV": 0.21, "mean_phonon_energy_meV": 21, "huang_rhys_factor": 9.9, "classical_barrier_to_nonradiative_capture_eV": 0.53, "emission_peak_if_radiative_eV": 0.66, "emission_width_at_300_K_eV": 0.25}}, "ground_state": {"method": "r²SCAN+rVV10", "program": "our DFT code", "energy_above_hull_meV_per_atom": 31, "magnetic_order": "none"}, "notes_on_the_results": {"notes": ["Charges from +2 to 0 were calculated, in a supercell of 64 atoms whose images lie 11.8 Å apart. There, at one mean-value k-point, away from Γ, VASP relaxed 38 defect structures with PBEsol, and then, with r²SCAN+rVV10, the best at each charge that the defect held. A relaxation stops, often at its first step in the second functional, once it is predicted to gain under 4 meV more in the first or 8 meV in the second, and that gain is counted. One that runs out of steps may have up to 50 meV left. The size correction (after Kumagai and Oba) uses a static permittivity of 17 to 22 by axis. Each of three sites of Ge had its own search through the charges. The numbers here are for the site Ge2, on which the defect costs least in PBEsol at a charge of +2. Of the four sites that Ge has, only three were calculated.", "VASP then relaxed the perfect cell and three of the defect's structures in DD-RSH-CAM, on the same lattice but without dispersion forces. The perfect cell's atoms moved by up to 0.03 Å, which gained 0.08 eV, and the defect's structures were given the same moves beforehand. The valence-band top is the perfect cell's highest level, moved by r²SCAN's step from its k-point to the true top. The gap of 1.45 eV is DD-RSH-CAM's by our DFT code on r²SCAN's structure, plus the 0.04 eV by which relaxing widened it at the cell's k-point. DD-RSH-CAM's share of exact exchange falls from 100% at short range to 8% at long range, which is the inverse of the crystal's electronic permittivity, and is half way between at 0.4 Å.", "A carrier that is widely spread in r²SCAN isn't shown to be localised in the hybrid. In so small a cell its exchange with itself and the size correction then make its level too deep, so that isn't settled.", "With r²SCAN+rVV10, VASP also relaxed the states that are stable or nearly so in a larger supercell, of 144 atoms whose images lie 15.6 Å apart, and corrected them likewise. That changed their energies by −0.06 eV at +2, −0.04 eV at +1 and +0.04 eV at 0. DD-RSH-CAM wasn't run in that cell, and its energies at those charges are given the same changes.", "As the Fermi level rises through the gap, the defect's charge goes from +2 to +1, then 0. (+2/+1) lies 0.58 eV above the valence-band top and 0.87 eV below the conduction-band bottom. (+1/0) isn't settled, and came out 1.26 eV above the valence-band top and 0.19 eV below the conduction-band bottom. No negative state was found to be stable in the gap.", "Counting from the valence-band top, the study from r²SCAN+rVV10's energies, in HSE06's gap of 1.5 eV, has (+2/+1) at 0.55 eV; (+1/0) not settled. That puts (+2/+1) 0.90 eV below HSE06's conduction-band bottom.", "At a charge of +2, it has 2 S at 2.58 to 2.95 Å, 4 Se at 2.69 to 3.05 Å and 2 Ge at 3.05 Å, where Ge had 1 S at 2.43 Å and 2 Se at 2.55 Å, and lies 0.5 Å off the site. At a charge of +1, with one unpaired electron and 76% of the atoms' spin on one Zr, it has 1 S at 2.54 Å, 4 Se at 2.75 to 3.02 Å and 1 Ge at 2.94 Å, where Ge had 1 S at 2.43 Å and 2 Se at 2.55 Å, and lies 0.4 Å off the site. At a charge of 0, it has 1 S at 2.51 Å, 4 Se at 2.76 to 2.99 Å and 2 Ge at 2.78 to 3.05 Å, where Ge had 1 S at 2.43 Å and 2 Se at 2.55 Å, and lies 0.5 Å off the site.", "The defect's own relaxation in DD-RSH-CAM gained 0.03 eV at +2, 0.03 eV at +1 and 0.03 eV at 0.", "At a charge of +2 the defect can capture an electron from the conduction-band bottom, which frees 0.87 eV. The atoms then move, by 5.3 amu^½ Å in mass-weighted distance, and give 0.21 eV to phonons, so the emission peaks at 0.66 eV. Of that relaxation, 0.04 eV is the correction for the cell's size, mostly for the ions' polarisation beyond it. The motion and its forces are only those within the cell. By the forces that set off that motion, the phonons' mean energy is 21 meV, and so the Huang–Rhys factor is 9.9. That makes the band 0.15 eV wide at half its height in the cold, and 0.25 eV at 300 K. The two states' parabolas cross 0.53 eV up, which is the classical barrier to capture without light. Any error in DD-RSH-CAM's gap passes into these energies. Stiff modes rule the phonons' mean energy, so the Huang–Rhys factor is a lower bound. This isn't the light of a transition within Zr's own d or f shells, which wasn't calculated. This hybrid's light wasn't checked against measurement.", "Where Zr has a partly filled d or f shell, its levels are less sure, since its starting structures and spins come from semilocal functionals, and a hybrid too can misplace such a shell. No run was made at a negative charge, since the search stops where PBEsol shows no level of the defect's own for more electrons, so such a state isn't ruled out.", "The levels on the other sites are only for information, and are from r²SCAN+rVV10's energies in the first supercell, counted from HSE06's valence-band top. On Ge3 it costs 0.24 eV more in mid-gap, and has (+2/+1) at 0.62 eV; (+1/0) at 1.02 eV. On Ge1 it costs 0.26 eV more in mid-gap, and has (+2/+1) at 0.58 eV; (+1/0) at 1.06 eV.", "The functionals r²SCAN+rVV10, HSE06 and DD-RSH-CAM agree that this defect can turn positive (a donor level), and that it is stable at a charge of +2, +1 and 0. A level counts here however deep it is, and needn't dope the crystal. Further charges may be stable in each. The one level that can be compared is (+2/+1): r²SCAN+rVV10, HSE06 and DD-RSH-CAM put it 38%, 40% and 40% of the way up their gaps, and differ by 2% of the gap. Levels that aren't settled in r²SCAN+rVV10, HSE06 or DD-RSH-CAM are left out of this comparison, and the functionals may differ more on those. These results aren't independent: each hybrid starts from r²SCAN+rVV10's structures and spins and tries no other charge, and r²SCAN+rVV10 takes HSE06's band edges."]}, "run_times": {"this_property": ["Our DFT code, r²SCAN DFPT permittivity and Born charges with their ground state (16 atoms, 84 k-points, 216-point k-mesh for the density and further k-points of its own for the field's response): 14 s on one H100 GPU.", "Our DFT code, RPA@r²SCAN dielectric matrix at one q-point with its ground state (16 atoms, 2 k-points, 1,537 empty bands, 150 eV screening cutoff): 32 s on 16 vCPUs (AMD EPYC).", "Our DFT code, DD-RSH-CAM single point (16 atoms, 60 k-points): 3.9 min on 32 vCPUs (AMD EPYC).", "Our DFT code, DD-RSH-CAM's screened stand-in single point with band energies (16 atoms, 60 k-points, bands at 9 k-points): 11 min on 32 vCPUs (Intel Xeon).", "Our DFT code, r²SCAN single point (16 atoms, 32 k-points): 13 s on 4 vCPUs (AMD EPYC).", "Our DFT code, r²SCAN single point (16 atoms, 140 k-points): 18 s on 16 vCPUs (AMD EPYC).", "Our DFT code, r²SCAN single point with band energies, 3 runs (16 atoms): from 8 s (60 k-points, bands at 4 k-points) to 20 s (32 k-points, bands at 133 k-points) on 16 vCPUs (AMD EPYC), summing to 41 s.", "Our DFT code, r²SCAN single point with band energies (16 atoms, 32 k-points, bands at 15 k-points): 17 s on 4 vCPUs (AMD EPYC).", "Our DFT code, HSE06 single point with band energies (16 atoms, 60 k-points, bands at 9 k-points): 6.8 min on 32 vCPUs (AMD EPYC).", "Our DFT code, r²SCAN DFPT Γ-point phonons, permittivity and Born charges with their ground state (16 atoms, 84 k-points, 216-point k-mesh for the density and further k-points of its own for the field's response): 7.6 min on 16 vCPUs (AMD EPYC).", "pydefect, finite-size charge corrections, 30 runs: 1 to 4 s each on 4 vCPUs (AMD EPYC), summing to 72 s.", "Its runs, timed or not, include those on the perfect crystal, and the semilocal search for the defect's structures."]}}